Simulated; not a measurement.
{"formula": "C2H14Mn2N2O10P2", "space_group": "P1", "property": "magnetic ground state among collinear orders", "method": {"name": "r²SCAN+U+rVV10 (U = 1.7 eV on Mn)", "program": "dft", "known_error": "On oxides and halides with a U in our tests, it told rightly whether a magnet has a net moment or is an antiferromagnet in 158 of 184, missed measured ordered moments by 0.3 μB on average, and gave an order to 10 of 11 that really have none. Its competing phases and elements may have used one too. Put on one zero, their energies agreed within 0.13 meV per atom in nine of ten, but about one magnetic run in fifty ended in another state."}, "notes": ["The moments are spins alone, and a site's is that within a sphere whose radius is about 0.4 of its atom's shortest bond.", "A label such as Mn1 counts that element's sites, in the structure's order.", "In our tests on oxides of divalent Mn or Ni, the gap in r²SCAN with a U was mostly too narrow, by up to 1.8 eV."], "caution": "Some of these results are doubtful; see the notes after them.", "values": {"magnetic_order": "ferrimagnetic", "kind_of_order_is_decided_in_this_method": true, "net_moment_μB_per_formula_unit": 0.0, "site_moments_μB": {"Mn1": 4.21, "Mn2": -4.21}, "list_of_orders": [{"order": "spins opposed in all of the Mn1–Mn2 pairs at 3.64 Å, all at 3.94 Å and none at 9.54 Å", "energy_meV_per_magnetic_atom": -10.1}, {"order": "the ground state's order (spins opposed in all of the Mn1–Mn2 pairs at 3.64 Å, all at 3.94 Å and all at 9.54 Å)", "energy_meV_per_magnetic_atom": -10.1}, {"order": "spins opposed in all of the Mn1–Mn2 pairs at 3.64 Å, none at 3.94 Å and none at 9.54 Å", "energy_meV_per_magnetic_atom": -7.6}, {"order": "spins opposed in all of the Mn1–Mn2 pairs at 3.64 Å, none at 3.94 Å and all at 9.54 Å", "energy_meV_per_magnetic_atom": -7.6}, {"order": "parallel spins", "energy_meV_per_magnetic_atom": 0}]}, "structure": {"cell": {"a": 4.886, "b": 5.759, "c": 9.879, "alpha": 77.82, "beta": 87.87, "gamma": 85.13}, "sites": [["N", "1a", 0, 0, 0], ["N", "1a", 0.4366, 0.487, 0.9043], ["H", "1a", 0.06, 0.4513, 0.281], ["H", "1a", 0.1515, 0.0295, 0.0651], ["H", "1a", 0.2885, 0.4648, 0.8372], ["H", "1a", 0.4391, 0.0925, 0.6361], ["H", "1a", 0.4407, 0.3413, 0.9892], ["H", "1a", 0.453, 0.6863, 0.0588], ["H", "1a", 0.4763, 0.8533, 0.8857], ["H", "1a", 0.5528, 0.8353, 0.6187], ["H", "1a", 0.6279, 0.4757, 0.8531], ["H", "1a", 0.8102, 1.0078, 0.0505], ["H", "1a", 0.9563, 0.7199, 0.2761], ["H", "1a", 0.9631, 0.6326, 0.0238], ["H", "1a", 0.9907, 0.1434, 0.9136], ["H", "1a", 0.9896, 0.7927, 0.8489], ["Mn", "1a", 0.0677, 0.9798, 0.4753], ["Mn", "1a", 0.5675, 0.4937, 0.4297], ["C", "1a", 0.0657, 0.7725, 0.9536], ["C", "1a", 0.3742, 0.7113, 0.9543], ["P", "1a", 0.5118, 0.0617, 0.2702], ["P", "1a", 0.9946, 0.4323, 0.634], ["O", "1a", 0.3051, 0.4273, 0.6077], ["O", "1a", 0.3602, 0.2651, 0.3323], ["O", "1a", 0.3764, 0.8314, 0.3441], ["O", "1a", 0.3859, 0.9317, 0.6387], ["O", "1a", 0.4677, 0.1018, 0.1133], ["O", "1a", 0.8192, 0.0399, 0.2979], ["O", "1a", 0.8501, 0.6786, 0.566], ["O", "1a", 0.866, 0.2495, 0.5646], ["O", "1a", 0.8974, 0.5665, 0.2661], ["O", "1a", 0.9373, 0.3821, 0.7911]], "relaxed_in": "r²SCAN+U+rVV10 (U = 1.7 eV on Mn)", "starting_structure": "a measured one from the Crystallography Open Database"}, "ground_state": {"method": "r²SCAN+U+rVV10", "program": "dft", "energy_above_hull_meV_per_atom": 42}, "notes_on_the_results": {"notes": ["By their coarse meshes of k-points, the list's energies can be several meV off.", "Its opposed Mn moments are equal, as in an antiferromagnet, and it counts as ferrimagnetic only because no symmetry relates their sites. Spins are opposed in all of the Mn1–Mn2 pairs at 3.64 Å and in all at 3.94 Å.", "This is the lowest state found from 16 collinear starts. The list's distances and energies, per Mn, are from rougher runs with fewer k-points, on the structure relaxed from parallel spins. With the two compared states relaxed and with the full k-points, this state lies 10.3 meV per Mn below parallel spins. The list leaves out further states, from −6.4 up."]}}